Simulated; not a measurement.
{"formula": "Sc3Hf2NbN6", "space_group": "C2/m", "property": "optical response and colour of a metal", "method": {"name": "r²SCAN", "program": "dft", "known_error": "In our tests on 21 metals, its reflectance near 633 nm missed the measured one by 4 percentage points in the median, but by 19 to 28 in copper, TiN and AuAl₂, and in an earlier test by 38 in VN."}, "notes": ["The spectrum is that of independent particles, without local fields or spin–orbit coupling. The free electrons' damping isn't calculated, but taken as 0.1 eV. The transitions between bands are smeared by 0.1 eV, and their lifetimes, which would smooth peaks and dips, are left out.", "A reflectance is a flat surface's at normal incidence, and the colour is that of its mirror reflection in daylight. They and ε are means over polarisations. The film is free-standing and has that mean ε, and the sunlight is AM1.5G. The sphere is far smaller than the wavelength, and a value for a range is a mean over photon energy. The dip is the lowest clear local minimum from 390 to 750 nm, and its place is only rough.", "The lowest plasmon is taken as the first energy at which ε₁ rises through zero with an ε₂ under 2, or under 5 if that zero is sharp. The strongest peak of energy loss can lie far higher. Over 8 eV ε₁ often grazes zero, so the plasmon can be many eV wide, and another zero could have counted. Its energy hasn't been tested against measurement."], "values": {"unscreened_plasma_energy_of_free_electrons_eV": 5.17, "least_unscreened_plasma_energy_over_polarisations_eV": 4.51, "polarisation_of_plasmon_and_onset": "in the direction in which the crystal conducts best", "lowest_plasmon_eV": 14.87, "interband_onset_eV": null, "reflectance_percent": {"450 nm": 22, "550 nm": 65, "633 nm": 75, "650 nm": 76}, "permittivity_at_633_nm": {"ε1": -8.8, "ε2": 4.6}, "dip_in_reflectance": {"wavelength_nm": 390, "reflectance_percent": 11}, "interband_ε2": {"0.5 eV": 3.9, "0.75 eV": 48, "1 eV": 38, "1.25 eV": 23, "1.5 eV": 12, "2 eV": 3.9, "3 eV": 2.1, "5 eV": 5.6}, "plasmonic_quality_−ε1/ε2_at_633_nm": 1.9, "colour_CIELAB": {"L*": 83, "a*": -1, "b*": 45, "C*": 45}, "sunlight_absorbed_by_an_opaque_piece_percent": 35, "daylight_through_a_10_nm_film_percent": 67, "width_of_hyperbolic_range_eV": 0.0, "absorption_of_a_small_sphere_in_water_um2_per_um3": {"400 to 700 nm": 44, "700 to 1350 nm": 4.3}, "mean_interband_ε2_from_800_to_2500_nm": 28}, "structure": {"cell": {"a": 5.484, "b": 9.498, "c": 5.514, "beta": 109.43}, "sites": [["Sc", "2a", 0, 0, 0], ["Sc", "4g", 0, 0.3341, 0], ["Hf", "4h", 0, 0.167, 0.5], ["Nb", "2d", 0, 0.5, 0.5], ["N", "4i", 0.2452, 0, 0.7489], ["N", "8j", 0.2493, 0.1686, 0.2535]], "relaxed_in": "r²SCAN", "starting_structure": "a calculated one from the Alexandria database"}, "ground_state": {"method": "r²SCAN", "program": "dft", "energy_above_hull_meV_per_atom": 48, "magnetic_order": "none"}, "notes_on_the_results": {"notes": ["The free electrons' plasma energy is 5.17 eV (5.6 at 51° from a, 5.3 along b and 4.5 at 31° from c). The plasmon is given for light polarised in the direction in which the crystal conducts best. That polarisation's ε₁ first rises through zero at 2.73 eV, but with an ε₂ of 2.6 that is too damped to count as a plasmon. With such a loss a zero counts only if its width is under a fifth of its energy, and this one's width is 0.97 eV. The lowest zero that is sharp, or has little loss, is the plasmon at 14.87 eV.", "Up to 8 eV, the mean ε₂ of the transitions between bands has a local peak of 55 at 0.8 eV. For light polarised in the direction in which the crystal conducts best, the ε₂ of the transitions between bands is already over 1 at 0.3 eV, the lowest energy that is looked at, so no onset is given. A clear window, in which it stays under 1 just above the plasmon, is looked for only where the plasmon lies under 5 eV.", "At 633 nm, depending on the polarisation, the reflectance runs from 72 to 78%, a contrast of 7 points by the unrounded values.", "Between 0.5 and 5 eV, a small sphere of it in water absorbs with its most prominent peak at 2.34 eV, where its cross-section for each volume is 96 μm² per μm³ and ε is −3.6 + 2.3i for the polarisation that absorbs most. The sphere's plasmon needs ε₁ near −3.5 and a small ε₂.", "From 0.58 eV to 0.84 eV, ε₁ is negative for one polarisation and positive for another, and that is the widest of several such stretches. But to count as hyperbolic it has to be larger in size than ε₂ in both, and no such range is 0.05 eV wide. Within that stretch it comes nearest at 0.68 eV, where ε is −44 + 13i at 45° from c and 33 + 45i at 26° from a."]}, "run_times": {"this_property": ["r²SCAN single point with independent-particle optics (12 atoms, 8×8×8 k-mesh, 140 bands, k·p interpolation between the k-points): 74 s on 16 vCPUs (AMD EPYC)."]}}